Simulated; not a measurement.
{"formula": "Ba2Au2SnP", "space_group": "P-6m2", "property": "Mössbauer parameters", "of": {"nucleus": "197Au"}, "method": {"name": "r²SCAN", "program": "dft", "known_error": "Those of linear gold(I) were 11 to 38% too small, and those of square-planar gold(III) up to 1.9 mm/s off, most of all where the measured one is near zero."}, "notes": ["Spin–orbit coupling is left out, which can move the gradients at and beside Au and Sn. In our tests it moved some heavy elements' by next to nothing, and Bi's in Bi₂Se₃ by over half.", "The line was fitted to shifts from −1.47 to +2.45 mm/s, so one outside that range may be further off."], "values": {"sites": {"Au1": {"isomer_shift_mm_per_s": null, "quadrupole_splitting_mm_per_s": 4.74, "Vzz_1e21_V_per_m2": 44.7, "asymmetry": 0, "Vzz_axis": "along c"}, "Au2": {"isomer_shift_mm_per_s": null, "quadrupole_splitting_mm_per_s": 2.82, "Vzz_1e21_V_per_m2": 26.6, "asymmetry": 0, "Vzz_axis": "along c"}}}, "structure": {"cell": {"a": 4.592, "c": 9.555}, "sites": [["Ba", "2g", 0, 0, 0.2311], ["Au", "1c", "1/3", "2/3", 0], ["Au", "1f", "2/3", "1/3", 0.5], ["Sn", "1d", "1/3", "2/3", 0.5], ["P", "1e", "2/3", "1/3", 0]], "relaxed_in": "r²SCAN", "starting_structure": "a calculated one from the Open Quantum Materials Database"}, "ground_state": {"method": "r²SCAN", "program": "dft", "energy_above_hull_meV_per_atom": 43, "magnetic_order": "none"}, "notes_on_the_results": {"notes": ["The parameters are for atoms at rest. Velocities are for the γ ray of 77.3 keV. The splitting has the sign of eQVzz, for the ground level's tabulated quadrupole moment Q of +547 mb (Stone, IAEA, INDC(NDS)-0833, 2021). A site's number counts its element's sites in the structure's order.", "At Au1 the isomer shift comes out as +2.91 mm/s.", "At Au2 the isomer shift comes out as +4.53 mm/s.", "By Löwdin's projections in the DFT code, Au1's d orbitals hold 9.65 electrons, and dxy + dx²−y² − (dxz + dyz)/2 − dz² is −0.03, with z along the axis of Vzz; Au2's d orbitals hold 9.65 electrons, and dxy + dx²−y² − (dxz + dyz)/2 − dz² is −0.08, with z along the axis of Vzz. These counts move charge from anions to cations, so they compare only between sites with like neighbours, and to about 0.03 electron. A positive imbalance makes Vzz more positive, but uneven p orbitals, which aren't counted, often outweigh it.", "The isomer shift is against a source in Pt, from the density at the nucleus by a straight line that is fitted to the measured shifts of 12 sites. It misses those by nearly a fifth of their range, so the shift isn't given as a value."]}, "run_times": {"this_property": ["r²SCAN single point with electric field gradients (6 atoms, 2,916 k-points): 38 s on 4 vCPUs (Intel Xeon).", "r²SCAN single point with electric field gradients on a coarser k-mesh as a check (6 atoms, 1,372 k-points): 22 s on 4 vCPUs (Intel Xeon).", "r²SCAN single point (6 atoms, 726 k-points): 27 s on 4 vCPUs (AMD EPYC).", "Together these used 5.8 vCPU-minutes."]}}